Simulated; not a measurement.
{"formula": "Er3Ir4Ge13", "space_group": "Pm-3n", "property": "Bader charges", "method": {"name": "r²SCAN, with Bader's analysis of the density", "program": "our DFT code", "known_error": "In our tests on ten compounds of lanthanides with 4f in the core, our DFT code's charge on the lanthanide was 0.03 to 0.08 e higher than VASP's, and no other element's differed by more."}, "notes": ["Sites are numbered by element in the order of the structure's list, and are given only where an element's atoms differ by 0.05 e or more.", "A Bader charge is not an oxidation state: in a salt it's usually smaller, and in an alloy it also counts how the atoms share the space.", "Our own script averages the atoms' charges, and gives any maximum of the density on a bond between two like atoms of a non-metal or metalloid to those atoms.", "Electrons between the atoms, as in an electride, count as an atom's unless the density has a maximum there.", "The values leave out spin–orbit coupling.", "The remaining notes are on the crystal's structure and ground state.", "Er is calculated as trivalent, with its 4f electrons held in the core, so their moment and levels are left out. Its PAW file is pslibrary's, regenerated with an added f projector that was set by agreement with VASP."], "structure": {"cell": {"a": 8.949}, "sites": [["Er", "6c", 0.25, 0, 0.5], ["Ir", "8e", 0.25, 0.25, 0.25], ["Ge", "2a", 0, 0, 0], ["Ge", "24k", 0, 0.1441, 0.3073]], "relaxed_in": "r²SCAN", "starting_structure": "a calculated one from the Materials Project"}, "values": {"mean_charges_e": {"Er": 1.69, "Ir": -1.19, "Ge": -0.02}, "charges_of_unlike_sites_e": {"Ge1": -0.15, "Ge2": -0.01}, "mean_basin_volumes_Å3": {"Er": 15.1, "Ir": 20.6, "Ge": 17.7}}, "ground_state": {"method": "r²SCAN", "program": "our DFT code", "energy_above_hull_meV_per_atom": 63, "magnetic_order_without_4f_moments": "none"}, "run_times": {"this_property": ["Our DFT code, r²SCAN single point with Bader charges (40 atoms, 128 k-points): 52 s on 16 vCPUs (Intel Xeon)."]}}